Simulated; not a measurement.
{"material": "amorphous Y₀.₉Hf₀.₁O₁.₅₅ on GaN", "family": "amorphous insulators on GaN and silicon carbide", "design": {"channel": "GaN", "host": "Y", "guest": "Hf", "share": 0.1, "nitrogen": 0}, "what": "one periodic stack of amorphous Y₀.₉Hf₀.₁O₁.₅₅ and GaN(0001), with two interfaces", "formula": "Ga120Hf4Y36H18N120O71", "method": "Quenched from the melt with the learned potential PET-MAD, and partly relaxed in r²SCAN with the channel's inner planes held. The barriers use this stack's line-up, HSE06 edges for the channel, and dielectric-dependent PBE0 edges for the vibrating glass. The channel is two mirrored halves, whose backs are capped with hydrogen and face each other across a gap.", "check_against_measurements": {"summary": "Barriers for holes were compared with 18 photoemission values from three groups, mostly of simple oxides on GaN. A change of insulator within one group's values was 0.63 eV off, against 1.03 eV for predicting no change, but among the metal oxides alone it was hardly better than predicting no change. Barriers for electrons failed the same check (1.6 eV off, no better than no change), and oxynitrides, the interface's own dipole and the other properties are unchecked.", "properties": {"barrier for holes": {"bar": "missed, with an error in a change of 0.63 eV, where 0.5 was allowed and predicting no change gives 1.03", "least_change_taken_as_resolved": "0.65 eV"}}, "failed": {"barrier for electrons": "an error in a change of 1.63 eV, against a bar of 0.50 and 1.60 for predicting no change"}}, "known_limit": "Against 12 measured cases on GaN and SiC, ten of this method's conduction edges were within about 0.8 eV, as often high as low. MgO's was about 3 eV too low, and that of an oxide of Al and Ti 1.5 eV too high. So a change in the barrier for electrons between insulators was no better than predicting none.", "caveats": ["By our own rule, a cell is partly crystallised if its cations' strongest Bragg peak is over half a perfect crystal's. Glassy ones have 0.15 to 0.4 of it, and some lie between.", "The hybrid's gaps of these glasses can miss those of real films by about 2 eV either way. Silica's is 9.9 eV against a measured 8.9 (Afanas'ev and Stesmans, 2000), and MgO's barriers on GaN are 2.3 eV for holes and 0.1 for electrons, against a measured 1.2 and 2.8 (Supardan and colleagues, 2019)."], "quench_ps": 13.8, "partly_crystallised": false, "strongest_bragg_peak_of_the_cations": 0.445, "barriers_ev": {"electrons": 1.252, "holes": 1.34}, "r2scan_gap_at_one_k_point_ev": 2.401, "largest_force_left_ev_angstrom": 0.285, "structure_from_learned_potential": {"lattice_angstrom": [[9.567, 5.524, 0.0], [-9.567, 5.524, 0.0], [0.0, 0.0, 45.539]], "sites_fractional": [["Ga", 0.9983, 0.504, 0.6149], ["Ga", 0.1728, 0.8348, 0.6166], ["Ga", 0.0025, 0.9991, 0.6152], ["Ga", 0.1655, 0.3309, 0.617], ["Ga", 0.3222, 0.6545, 0.616], ["Ga", 0.334, 0.1698, 0.6142], ["Ga", 0.5012, 0.5017, 0.6173], ["Ga", 0.6667, 0.8353, 0.6173], ["Ga", 0.5027, 0.0025, 0.6148], ["Ga", 0.6665, 0.3324, 0.6152], ["Ga", 0.833, 0.6686, 0.6159], ["Ga", 0.8362, 0.1686, 0.616], ["N", 0.1661, 0.6679, 0.6011], ["N", 0.336, 0.0029, 0.6016], ["N", 0.1657, 0.167, 0.6014], ["N", 0.3328, 0.4953, 0.6021], ["N", 0.4947, 0.8284, 0.6035], ["N", 0.5022, 0.3369, 0.6018], ["N", 0.6662, 0.6688, 0.6027], ["N", 0.8334, 0.9993, 0.6024], ["N", 0.6693, 0.1668, 0.6013], ["N", 0.8308, 0.5017, 0.6014], ["N", 0.003, 0.8316, 0.6022], ["N", 0.0019, 0.3364, 0.6023], ["Ga", 0.1668, 0.6672, 0.5588], ["Ga", 0.3334, 0.0, 0.5589], ["Ga", 0.1663, 0.167, 0.5588], ["Ga", 0.3334, 0.4991, 0.5593], ["Ga", 0.4993, 0.8322, 0.5597], ["Ga", 0.5007, 0.3345, 0.5591], ["Ga", 0.6664, 0.6668, 0.5596], ["Ga", 0.8331, 0.9997, 0.5594], ["Ga", 0.6673, 0.1668, 0.5588], ["Ga", 0.833, 0.5004, 0.5589], ["Ga", 0.0006, 0.8328, 0.5593], ["Ga", 0.0006, 0.3337, 0.5593], ["N", 0.0, 0.5, 0.545], ["N", 0.1667, 0.8333, 0.545], ["N", 0.0, 0.0, 0.545], ["N", 0.1667, 0.3333, 0.545], ["N", 0.3333, 0.6667, 0.545], ["N", 0.3333, 0.1667, 0.545], ["N", 0.5, 0.5, 0.545], ["N", 0.6667, 0.8333, 0.545], ["N", 0.5, 0.0, 0.545], ["N", 0.6667, 0.3333, 0.545], ["N", 0.8333, 0.6667, 0.545], ["N", 0.8333, 0.1667, 0.545], ["Ga", 0.0, 0.5, 0.5021], ["Ga", 0.1667, 0.8333, 0.5021], ["Ga", 0.0, 0.0, 0.5021], ["Ga", 0.1667, 0.3333, 0.5021], ["Ga", 0.3333, 0.6667, 0.5021], ["Ga", 0.3333, 0.1667, 0.5021], ["Ga", 0.5, 0.5, 0.5021], ["Ga", 0.6667, 0.8333, 0.5021], ["Ga", 0.5, 0.0, 0.5021], ["Ga", 0.6667, 0.3333, 0.5021], ["Ga", 0.8333, 0.6667, 0.5021], ["Ga", 0.8333, 0.1667, 0.5021], ["N", 0.1667, 0.6667, 0.488], ["N", 0.3333, 1.0, 0.488], ["N", 0.1667, 0.1667, 0.488], ["N", 0.3333, 0.5, 0.488], ["N", 0.5, 0.8333, 0.488], ["N", 0.5, 0.3333, 0.488], ["N", 0.6667, 0.6667, 0.488], ["N", 0.8333, 1.0, 0.488], ["N", 0.6667, 0.1667, 0.488], ["N", 0.8333, 0.5, 0.488], ["N", 0.0, 0.8333, 0.488], ["N", 1.0, 0.3333, 0.488], ["Ga", 0.1667, 0.6667, 0.445], ["Ga", 0.3333, 1.0, 0.445], ["Ga", 0.1667, 0.1667, 0.445], ["Ga", 0.3333, 0.5, 0.445], ["Ga", 0.5, 0.8333, 0.445], ["Ga", 0.5, 0.3333, 0.445], ["Ga", 0.6667, 0.6667, 0.445], ["Ga", 0.8333, 1.0, 0.445], ["Ga", 0.6667, 0.1667, 0.445], ["Ga", 0.8333, 0.5, 0.445], ["Ga", 0.0, 0.8333, 0.445], ["Ga", 1.0, 0.3333, 0.445], ["N", 0.0, 0.5, 0.431], ["N", 0.1667, 0.8333, 0.431], ["N", 0.0, 0.0, 0.431], ["N", 0.1667, 0.3333, 0.431], ["N", 0.3333, 0.6667, 0.431], ["N", 0.3333, 0.1667, 0.431], ["N", 0.5, 0.5, 0.431], ["N", 0.6667, 0.8333, 0.431], ["N", 0.5, 0.0, 0.431], ["N", 0.6667, 0.3333, 0.431], ["N", 0.8333, 0.6667, 0.431], ["N", 0.8333, 0.1667, 0.431], ["Ga", 0.0, 0.5, 0.388], ["Ga", 0.1667, 0.8333, 0.388], ["Ga", 0.0, 0.0, 0.388], ["Ga", 0.1667, 0.3333, 0.388], ["Ga", 0.3333, 0.6667, 0.388], ["Ga", 0.3333, 0.1667, 0.388], ["Ga", 0.5, 0.5, 0.388], ["Ga", 0.6667, 0.8333, 0.388], ["Ga", 0.5, 0.0, 0.388], ["Ga", 0.6667, 0.3333, 0.388], ["Ga", 0.8333, 0.6667, 0.388], ["Ga", 0.8333, 0.1667, 0.388], ["N", 0.1667, 0.6667, 0.3739], ["N", 0.3333, 1.0, 0.3739], ["N", 0.1667, 0.1667, 0.3739], ["N", 0.3333, 0.5, 0.3739], ["N", 0.5, 0.8333, 0.3739], ["N", 0.5, 0.3333, 0.3739], ["N", 0.6667, 0.6667, 0.3739], ["N", 0.8333, 1.0, 0.3739], ["N", 0.6667, 0.1667, 0.3739], ["N", 0.8333, 0.5, 0.3739], ["N", 0.0, 0.8333, 0.3739], ["N", 1.0, 0.3333, 0.3739], ["H", 0.3333, 1.0, 0.3515], ["H", 0.1667, 0.1667, 0.3515], ["H", 0.3333, 0.5, 0.3515], ["H", 0.5, 0.8333, 0.3515], ["H", 0.6667, 0.6667, 0.3515], ["H", 0.6667, 0.1667, 0.3515], ["H", 0.8333, 0.5, 0.3515], ["H", 0.0, 0.8333, 0.3515], ["H", 1.0, 0.3333, 0.3515], ["Ga", 0.0015, 0.4962, 0.0021], ["Ga", 0.166, 0.8328, 0.0006], ["Ga", 0.9973, 0.0057, 0.0007], ["Ga", 0.1677, 0.3301, 0.0003], ["Ga", 0.3341, 0.665, 0.0093], ["Ga", 0.3291, 0.1614, 0.9996], ["Ga", 0.5035, 0.5014, 0.9986], ["Ga", 0.6692, 0.8374, 0.9973], ["Ga", 0.4967, 0.0006, 0.9977], ["Ga", 0.6719, 0.3412, 0.9989], ["Ga", 0.8383, 0.67, 0.9994], ["Ga", 0.8321, 0.1704, 0.9974], ["N", 0.1674, 0.6667, 0.0154], ["N", 0.3332, 0.9976, 0.0143], ["N", 0.1669, 0.1662, 0.0153], ["N", 0.3363, 0.499, 0.0148], ["N", 0.5016, 0.8353, 0.013], ["N", 0.4995, 0.3326, 0.0129], ["N", 0.6693, 0.6703, 0.0128], ["N", 0.8283, 0.0027, 0.0138], ["N", 0.6639, 0.1677, 0.0125], ["N", 0.8377, 0.5043, 0.0147], ["N", 0.001, 0.8374, 0.014], ["N", 0.0002, 0.3289, 0.0145], ["Ga", 0.1649, 0.6669, 0.0585], ["Ga", 0.3339, 0.0002, 0.0568], ["Ga", 0.1668, 0.1661, 0.0573], ["Ga", 0.3338, 0.4973, 0.058], ["Ga", 0.5034, 0.8367, 0.0573], ["Ga", 0.5, 0.3328, 0.0561], ["Ga", 0.6673, 0.6675, 0.0561], ["Ga", 0.8327, 0.0009, 0.0564], ["Ga", 0.6669, 0.1672, 0.0558], ["Ga", 0.8331, 0.5005, 0.0572], ["Ga", 0.9998, 0.834, 0.0568], ["Ga", 0.9995, 0.3314, 0.057], ["N", 0.0, 0.5, 0.0711], ["N", 0.1667, 0.8333, 0.0711], ["N", 0.0, 0.0, 0.0711], ["N", 0.1667, 0.3333, 0.0711], ["N", 0.3333, 0.6667, 0.0711], ["N", 0.3333, 0.1667, 0.0711], ["N", 0.5, 0.5, 0.0711], ["N", 0.6667, 0.8333, 0.0711], ["N", 0.5, 0.0, 0.0711], ["N", 0.6667, 0.3333, 0.0711], ["N", 0.8333, 0.6667, 0.0711], ["N", 0.8333, 0.1667, 0.0711], ["Ga", 0.0, 0.5, 0.1141], ["Ga", 0.1667, 0.8333, 0.1141], ["Ga", 0.0, 0.0, 0.1141], ["Ga", 0.1667, 0.3333, 0.1141], ["Ga", 0.3333, 0.6667, 0.1141], ["Ga", 0.3333, 0.1667, 0.1141], ["Ga", 0.5, 0.5, 0.1141], ["Ga", 0.6667, 0.8333, 0.1141], ["Ga", 0.5, 0.0, 0.1141], ["Ga", 0.6667, 0.3333, 0.1141], ["Ga", 0.8333, 0.6667, 0.1141], ["Ga", 0.8333, 0.1667, 0.1141], ["N", 0.1667, 0.6667, 0.1281], ["N", 0.3333, 1.0, 0.1281], ["N", 0.1667, 0.1667, 0.1281], ["N", 0.3333, 0.5, 0.1281], ["N", 0.5, 0.8333, 0.1281], ["N", 0.5, 0.3333, 0.1281], ["N", 0.6667, 0.6667, 0.1281], ["N", 0.8333, 1.0, 0.1281], ["N", 0.6667, 0.1667, 0.1281], ["N", 0.8333, 0.5, 0.1281], ["N", 0.0, 0.8333, 0.1281], ["N", 1.0, 0.3333, 0.1281], ["Ga", 0.1667, 0.6667, 0.1711], ["Ga", 0.3333, 1.0, 0.1711], ["Ga", 0.1667, 0.1667, 0.1711], ["Ga", 0.3333, 0.5, 0.1711], ["Ga", 0.5, 0.8333, 0.1711], ["Ga", 0.5, 0.3333, 0.1711], ["Ga", 0.6667, 0.6667, 0.1711], ["Ga", 0.8333, 1.0, 0.1711], ["Ga", 0.6667, 0.1667, 0.1711], ["Ga", 0.8333, 0.5, 0.1711], ["Ga", 0.0, 0.8333, 0.1711], ["Ga", 1.0, 0.3333, 0.1711], ["N", 0.0, 0.5, 0.1852], ["N", 0.1667, 0.8333, 0.1852], ["N", 0.0, 0.0, 0.1852], ["N", 0.1667, 0.3333, 0.1852], ["N", 0.3333, 0.6667, 0.1852], ["N", 0.3333, 0.1667, 0.1852], ["N", 0.5, 0.5, 0.1852], ["N", 0.6667, 0.8333, 0.1852], ["N", 0.5, 0.0, 0.1852], ["N", 0.6667, 0.3333, 0.1852], ["N", 0.8333, 0.6667, 0.1852], ["N", 0.8333, 0.1667, 0.1852], ["Ga", 0.0, 0.5, 0.2281], ["Ga", 0.1667, 0.8333, 0.2281], ["Ga", 0.0, 0.0, 0.2281], ["Ga", 0.1667, 0.3333, 0.2281], ["Ga", 0.3333, 0.6667, 0.2281], ["Ga", 0.3333, 0.1667, 0.2281], ["Ga", 0.5, 0.5, 0.2281], ["Ga", 0.6667, 0.8333, 0.2281], ["Ga", 0.5, 0.0, 0.2281], ["Ga", 0.6667, 0.3333, 0.2281], ["Ga", 0.8333, 0.6667, 0.2281], ["Ga", 0.8333, 0.1667, 0.2281], ["N", 0.1667, 0.6667, 0.2422], ["N", 0.3333, 1.0, 0.2422], ["N", 0.1667, 0.1667, 0.2422], ["N", 0.3333, 0.5, 0.2422], ["N", 0.5, 0.8333, 0.2422], ["N", 0.5, 0.3333, 0.2422], ["N", 0.6667, 0.6667, 0.2422], ["N", 0.8333, 1.0, 0.2422], ["N", 0.6667, 0.1667, 0.2422], ["N", 0.8333, 0.5, 0.2422], ["N", 0.0, 0.8333, 0.2422], ["N", 1.0, 0.3333, 0.2422], ["H", 0.3333, 1.0, 0.2646], ["H", 0.1667, 0.1667, 0.2646], ["H", 0.3333, 0.5, 0.2646], ["H", 0.5, 0.8333, 0.2646], ["H", 0.6667, 0.6667, 0.2646], ["H", 0.6667, 0.1667, 0.2646], ["H", 0.8333, 0.5, 0.2646], ["H", 0.0, 0.8333, 0.2646], ["H", 1.0, 0.3333, 0.2646], ["O", 0.706, 0.3695, 0.9592], ["O", 0.8954, 0.0274, 0.8509], ["O", 0.4757, 0.2362, 0.7783], ["Hf", 0.5721, 0.8952, 0.7447], ["Y", 0.9083, 0.0541, 0.6854], ["Y", 0.6608, 0.6779, 0.6878], ["O", 0.1884, 0.9926, 0.7131], ["O", 0.2468, 0.8945, 0.902], ["Y", 0.3346, 0.0876, 0.8781], ["Y", 0.4121, 0.571, 0.8728], ["Y", 0.9419, 0.5086, 0.7498], ["O", 0.376, 0.3632, 0.7327], ["O", 0.9636, 0.6761, 0.8533], ["O", 0.8499, 0.6739, 0.9584], ["O", 0.8281, 0.6737, 0.6575], ["O", 0.3015, 0.1355, 0.9601], ["O", 0.8543, 0.3964, 0.8242], ["O", 0.2892, 0.6212, 0.6562], ["O", 0.3408, 0.8844, 0.8372], ["Y", 0.8199, 0.4968, 0.6816], ["Y", 0.2721, 0.0306, 0.8095], ["O", 0.2228, 0.5847, 0.8395], ["O", 0.9938, 0.5235, 0.6547], ["Hf", 0.8578, 0.604, 0.8133], ["Y", 0.8403, 0.2353, 0.8673], ["Y", 0.0949, 0.4509, 0.6833], ["O", 0.3407, 0.1853, 0.6545], ["O", 0.668, 0.8427, 0.9563], ["O", 0.3784, 0.7836, 0.7643], ["O", 0.8235, 0.181, 0.9568], ["O", 0.0254, 0.3726, 0.7725], ["Y", 0.8989, 0.5332, 0.9341], ["Y", 0.384, 0.7284, 0.8094], ["Y", 0.6166, 0.399, 0.8709], ["Y", 0.1584, 0.1254, 0.7515], ["O", 0.054, 0.2065, 0.7178], ["O", 0.0472, 0.6182, 0.7934], ["O", 0.6918, 0.0923, 0.8337], ["Y", 0.3383, 0.335, 0.6818], ["Y", 0.5355, 0.9343, 0.8644], ["Hf", 0.0538, 0.4492, 0.8127], ["O", 0.3665, 0.3636, 0.8529], ["O", 0.4175, 0.9117, 0.7135], ["O", 0.513, 0.0086, 0.656], ["O", 0.2, 0.854, 0.657], ["O", 0.4822, 0.985, 0.9569], ["O", 0.4864, 0.1879, 0.8403], ["Y", 0.7683, 0.9545, 0.8108], ["Y", 0.0911, 0.392, 0.9292], ["O", 0.676, 0.5149, 0.7144], ["O", 0.0245, 0.4938, 0.9628], ["Y", 0.4216, 0.3787, 0.8074], ["O", 0.157, 0.9279, 0.7704], ["O", 0.2681, 0.4233, 0.9027], ["O", 0.3994, 0.7518, 0.8924], ["O", 0.1819, 0.5726, 0.7244], ["Y", 0.8795, 0.1864, 0.7487], ["Y", 0.8368, 0.0273, 0.9287], ["O", 0.8133, 0.5946, 0.7699], ["Y", 0.6302, 0.1848, 0.9328], ["O", 0.8545, 0.85, 0.7099], ["O", 0.5005, 0.5077, 0.6585], ["O", 0.6709, 0.0506, 0.775], ["Y", 0.3566, 0.3204, 0.933], ["Y", 0.4493, 0.7993, 0.6763], ["Y", 0.6851, 0.6801, 0.934], ["O", 0.1514, 0.0144, 0.8488], ["O", 0.6551, 0.4731, 0.8237], ["O", 0.655, 0.8352, 0.6583], ["Y", 0.6865, 0.1713, 0.6843], ["Y", 0.6501, 0.2262, 0.8034], ["O", 0.1966, 0.1325, 0.904], ["O", 0.2272, 0.1943, 0.7963], ["O", 0.8857, 0.8573, 0.9084], ["O", 0.8525, 0.7887, 0.8129], ["Y", 0.3137, 0.7963, 0.9336], ["O", 0.1995, 0.3425, 0.9611], ["O", 0.8455, 0.1703, 0.6565], ["O", 0.5249, 0.2135, 0.7084], ["O", 0.8809, 0.3582, 0.7075], ["O", 0.9841, 0.0192, 0.961], ["O", 0.5965, 0.5685, 0.8919], ["O", 0.9762, 0.2144, 0.9002], ["O", 0.5633, 0.7873, 0.8373], ["Y", 0.8484, 0.8014, 0.7585], ["O", 0.7832, 0.374, 0.8963], ["O", 0.0314, 0.3074, 0.8411], ["O", 0.0034, 0.6808, 0.7171], ["O", 0.6783, 0.3263, 0.6553], ["Y", 0.3554, 0.0381, 0.6823], ["O", 0.6776, 0.0649, 0.899], ["Y", 0.2155, 0.8133, 0.7392], ["Y", 0.1681, 0.7114, 0.8686], ["Y", 0.1286, 0.2124, 0.8655], ["O", 0.1646, 0.3248, 0.6582], ["O", 0.5121, 0.5086, 0.9583], ["Y", 0.1098, 0.9584, 0.9364], ["O", 0.1595, 0.8132, 0.9605], ["O", 0.5079, 0.7119, 0.7149], ["O", 0.493, 0.2473, 0.9061], ["O", 0.0104, 0.9905, 0.6552], ["O", 0.7233, 0.0333, 0.715], ["O", 0.9323, 0.0331, 0.7691], ["O", 0.3559, 0.5285, 0.7919], ["Hf", 0.5735, 0.3428, 0.7405], ["Y", 0.3435, 0.5503, 0.7454], ["O", 0.6497, 0.7957, 0.7681], ["Y", 0.0216, 0.8334, 0.6828], ["Y", 0.9326, 0.8606, 0.8607], ["O", 0.1052, 0.5945, 0.9097], ["O", 0.7336, 0.3205, 0.7575]]}, "structure_after_r2scan": {"lattice_angstrom": [[9.567, 5.524, 0.0], [-9.567, 5.524, 0.0], [0.0, 0.0, 45.539]], "sites_fractional": [["Ga", 0.998, 0.5037, 0.6151], ["Ga", 0.1728, 0.8343, 0.6164], ["Ga", 0.0033, 0.9982, 0.6152], ["Ga", 0.1666, 0.3306, 0.6169], ["Ga", 0.3217, 0.6535, 0.6159], ["Ga", 0.3344, 0.1693, 0.6145], ["Ga", 0.5011, 0.5007, 0.6172], ["Ga", 0.6678, 0.8349, 0.6173], ["Ga", 0.5029, 0.0025, 0.6148], ["Ga", 0.6674, 0.3328, 0.6159], ["Ga", 0.833, 0.6669, 0.6162], ["Ga", 0.8374, 0.1689, 0.6159], ["N", 0.1658, 0.6671, 0.6011], ["N", 0.3365, 0.0029, 0.6016], ["N", 0.1664, 0.1664, 0.6014], ["N", 0.3334, 0.4951, 0.6019], ["N", 0.4954, 0.8281, 0.6037], ["N", 0.5027, 0.3362, 0.602], ["N", 0.6668, 0.6682, 0.6028], ["N", 0.8344, 0.9995, 0.6024], ["N", 0.67, 0.1672, 0.6016], ["N", 0.8308, 0.501, 0.6015], ["N", 0.0026, 0.8303, 0.6022], ["N", 0.003, 0.3368, 0.6024], ["Ga", 0.1666, 0.667, 0.5588], ["Ga", 0.3335, 0.0002, 0.5589], ["Ga", 0.1665, 0.1671, 0.5589], ["Ga", 0.3334, 0.499, 0.5593], ["Ga", 0.4992, 0.8321, 0.5599], ["Ga", 0.5008, 0.3344, 0.5593], ["Ga", 0.6666, 0.6667, 0.5597], ["Ga", 0.8332, 0.9998, 0.5594], ["Ga", 0.6674, 0.1671, 0.559], ["Ga", 0.8329, 0.5003, 0.559], ["Ga", 0.0004, 0.8325, 0.5594], ["Ga", 0.0009, 0.3339, 0.5594], ["N", 0.0, 0.5, 0.545], ["N", 0.1667, 0.8333, 0.545], ["N", 0.0, 0.0, 0.545], ["N", 0.1667, 0.3333, 0.545], ["N", 0.3333, 0.6667, 0.545], ["N", 0.3333, 0.1667, 0.545], ["N", 0.5, 0.5, 0.545], ["N", 0.6667, 0.8333, 0.545], ["N", 0.5, 0.0, 0.545], ["N", 0.6667, 0.3333, 0.545], ["N", 0.8333, 0.6667, 0.545], ["N", 0.8333, 0.1667, 0.545], ["Ga", 0.0, 0.5, 0.5021], ["Ga", 0.1667, 0.8333, 0.5021], ["Ga", 0.0, 0.0, 0.5021], ["Ga", 0.1667, 0.3333, 0.5021], ["Ga", 0.3333, 0.6667, 0.5021], ["Ga", 0.3333, 0.1667, 0.5021], ["Ga", 0.5, 0.5, 0.5021], ["Ga", 0.6667, 0.8333, 0.5021], ["Ga", 0.5, 0.0, 0.5021], ["Ga", 0.6667, 0.3333, 0.5021], ["Ga", 0.8333, 0.6667, 0.5021], ["Ga", 0.8333, 0.1667, 0.5021], ["N", 0.1667, 0.6667, 0.488], ["N", 0.3333, 1.0, 0.488], ["N", 0.1667, 0.1667, 0.488], ["N", 0.3333, 0.5, 0.488], ["N", 0.5, 0.8333, 0.488], ["N", 0.5, 0.3333, 0.488], ["N", 0.6667, 0.6667, 0.488], ["N", 0.8333, 1.0, 0.488], ["N", 0.6667, 0.1667, 0.488], ["N", 0.8333, 0.5, 0.488], ["N", 0.0, 0.8333, 0.488], ["N", 1.0, 0.3333, 0.488], ["Ga", 0.1667, 0.6667, 0.445], ["Ga", 0.3333, 1.0, 0.445], ["Ga", 0.1667, 0.1667, 0.445], ["Ga", 0.3333, 0.5, 0.445], ["Ga", 0.5, 0.8333, 0.445], ["Ga", 0.5, 0.3333, 0.445], ["Ga", 0.6667, 0.6667, 0.445], ["Ga", 0.8333, 1.0, 0.445], ["Ga", 0.6667, 0.1667, 0.445], ["Ga", 0.8333, 0.5, 0.445], ["Ga", 0.0, 0.8333, 0.445], ["Ga", 1.0, 0.3333, 0.445], ["N", 0.0, 0.5, 0.431], ["N", 0.1667, 0.8333, 0.431], ["N", 0.0, 0.0, 0.431], ["N", 0.1667, 0.3333, 0.431], ["N", 0.3333, 0.6667, 0.431], ["N", 0.3333, 0.1667, 0.431], ["N", 0.5, 0.5, 0.431], ["N", 0.6667, 0.8333, 0.431], ["N", 0.5, 0.0, 0.431], ["N", 0.6667, 0.3333, 0.431], ["N", 0.8333, 0.6667, 0.431], ["N", 0.8333, 0.1667, 0.431], ["Ga", 0.0, 0.5, 0.388], ["Ga", 0.1667, 0.8333, 0.388], ["Ga", 0.0, 0.0, 0.388], ["Ga", 0.1667, 0.3333, 0.388], ["Ga", 0.3333, 0.6667, 0.388], ["Ga", 0.3333, 0.1667, 0.388], ["Ga", 0.5, 0.5, 0.388], ["Ga", 0.6667, 0.8333, 0.388], ["Ga", 0.5, 0.0, 0.388], ["Ga", 0.6667, 0.3333, 0.388], ["Ga", 0.8333, 0.6667, 0.388], ["Ga", 0.8333, 0.1667, 0.388], ["N", 0.1667, 0.6667, 0.3739], ["N", 0.3333, 1.0, 0.3739], ["N", 0.1667, 0.1667, 0.3739], ["N", 0.3333, 0.5, 0.3739], ["N", 0.5, 0.8333, 0.3739], ["N", 0.5, 0.3333, 0.3739], ["N", 0.6667, 0.6667, 0.3739], ["N", 0.8333, 1.0, 0.3739], ["N", 0.6667, 0.1667, 0.3739], ["N", 0.8333, 0.5, 0.3739], ["N", 0.0, 0.8333, 0.3739], ["N", 1.0, 0.3333, 0.3739], ["H", 0.3333, 1.0, 0.3515], ["H", 0.1667, 0.1667, 0.3515], ["H", 0.3333, 0.5, 0.3515], ["H", 0.5, 0.8333, 0.3515], ["H", 0.6667, 0.6667, 0.3515], ["H", 0.6667, 0.1667, 0.3515], ["H", 0.8333, 0.5, 0.3515], ["H", 0.0, 0.8333, 0.3515], ["H", 1.0, 0.3333, 0.3515], ["Ga", 1.0, 0.4955, 0.0022], ["Ga", 0.1651, 0.8328, 0.001], ["Ga", 0.9961, 0.0064, 0.0005], ["Ga", 0.1678, 0.3307, 0.0005], ["Ga", 0.3336, 0.665, 0.0096], ["Ga", 0.3279, 0.1607, 0.9999], ["Ga", 0.5026, 0.501, 0.9987], ["Ga", 0.6684, 0.8369, 0.9973], ["Ga", 0.4961, 0.0007, 0.9978], ["Ga", 0.6704, 0.3402, 0.9989], ["Ga", 0.8374, 0.6696, 0.9994], ["Ga", 0.8317, 0.1701, 0.997], ["N", 0.1662, 0.6658, 0.0155], ["N", 0.3328, 0.9975, 0.0146], ["N", 0.1659, 0.1661, 0.0153], ["N", 0.3363, 0.4993, 0.0149], ["N", 0.5014, 0.8355, 0.0131], ["N", 0.4988, 0.3323, 0.013], ["N", 0.6687, 0.6699, 0.0128], ["N", 0.8273, 0.0027, 0.0137], ["N", 0.6641, 0.1679, 0.0124], ["N", 0.8363, 0.5038, 0.0147], ["N", 0.9999, 0.8378, 0.0139], ["N", 0.9997, 0.3284, 0.0145], ["Ga", 0.1645, 0.6668, 0.0585], ["Ga", 0.3339, 0.0003, 0.0569], ["Ga", 0.1665, 0.166, 0.0572], ["Ga", 0.3338, 0.4971, 0.058], ["Ga", 0.5036, 0.837, 0.0573], ["Ga", 0.5, 0.3328, 0.0561], ["Ga", 0.6673, 0.6675, 0.056], ["Ga", 0.8326, 0.001, 0.0563], ["Ga", 0.6669, 0.1672, 0.0557], ["Ga", 0.8328, 0.5005, 0.0571], ["Ga", 0.9994, 0.8341, 0.0567], ["Ga", 0.9992, 0.3311, 0.0569], ["N", 0.0, 0.5, 0.0711], ["N", 0.1667, 0.8333, 0.0711], ["N", 0.0, 0.0, 0.0711], ["N", 0.1667, 0.3333, 0.0711], ["N", 0.3333, 0.6667, 0.0711], ["N", 0.3333, 0.1667, 0.0711], ["N", 0.5, 0.5, 0.0711], ["N", 0.6667, 0.8333, 0.0711], ["N", 0.5, 0.0, 0.0711], ["N", 0.6667, 0.3333, 0.0711], ["N", 0.8333, 0.6667, 0.0711], ["N", 0.8333, 0.1667, 0.0711], ["Ga", 0.0, 0.5, 0.1141], ["Ga", 0.1667, 0.8333, 0.1141], ["Ga", 0.0, 0.0, 0.1141], ["Ga", 0.1667, 0.3333, 0.1141], ["Ga", 0.3333, 0.6667, 0.1141], ["Ga", 0.3333, 0.1667, 0.1141], ["Ga", 0.5, 0.5, 0.1141], ["Ga", 0.6667, 0.8333, 0.1141], ["Ga", 0.5, 0.0, 0.1141], ["Ga", 0.6667, 0.3333, 0.1141], ["Ga", 0.8333, 0.6667, 0.1141], ["Ga", 0.8333, 0.1667, 0.1141], ["N", 0.1667, 0.6667, 0.1281], ["N", 0.3333, 1.0, 0.1281], ["N", 0.1667, 0.1667, 0.1281], ["N", 0.3333, 0.5, 0.1281], ["N", 0.5, 0.8333, 0.1281], ["N", 0.5, 0.3333, 0.1281], ["N", 0.6667, 0.6667, 0.1281], ["N", 0.8333, 1.0, 0.1281], ["N", 0.6667, 0.1667, 0.1281], ["N", 0.8333, 0.5, 0.1281], ["N", 0.0, 0.8333, 0.1281], ["N", 1.0, 0.3333, 0.1281], ["Ga", 0.1667, 0.6667, 0.1711], ["Ga", 0.3333, 1.0, 0.1711], ["Ga", 0.1667, 0.1667, 0.1711], ["Ga", 0.3333, 0.5, 0.1711], ["Ga", 0.5, 0.8333, 0.1711], ["Ga", 0.5, 0.3333, 0.1711], ["Ga", 0.6667, 0.6667, 0.1711], ["Ga", 0.8333, 1.0, 0.1711], ["Ga", 0.6667, 0.1667, 0.1711], ["Ga", 0.8333, 0.5, 0.1711], ["Ga", 0.0, 0.8333, 0.1711], ["Ga", 1.0, 0.3333, 0.1711], ["N", 0.0, 0.5, 0.1852], ["N", 0.1667, 0.8333, 0.1852], ["N", 0.0, 0.0, 0.1852], ["N", 0.1667, 0.3333, 0.1852], ["N", 0.3333, 0.6667, 0.1852], ["N", 0.3333, 0.1667, 0.1852], ["N", 0.5, 0.5, 0.1852], ["N", 0.6667, 0.8333, 0.1852], ["N", 0.5, 0.0, 0.1852], ["N", 0.6667, 0.3333, 0.1852], ["N", 0.8333, 0.6667, 0.1852], ["N", 0.8333, 0.1667, 0.1852], ["Ga", 0.0, 0.5, 0.2281], ["Ga", 0.1667, 0.8333, 0.2281], ["Ga", 0.0, 0.0, 0.2281], ["Ga", 0.1667, 0.3333, 0.2281], ["Ga", 0.3333, 0.6667, 0.2281], ["Ga", 0.3333, 0.1667, 0.2281], ["Ga", 0.5, 0.5, 0.2281], ["Ga", 0.6667, 0.8333, 0.2281], ["Ga", 0.5, 0.0, 0.2281], ["Ga", 0.6667, 0.3333, 0.2281], ["Ga", 0.8333, 0.6667, 0.2281], ["Ga", 0.8333, 0.1667, 0.2281], ["N", 0.1667, 0.6667, 0.2422], ["N", 0.3333, 1.0, 0.2422], ["N", 0.1667, 0.1667, 0.2422], ["N", 0.3333, 0.5, 0.2422], ["N", 0.5, 0.8333, 0.2422], ["N", 0.5, 0.3333, 0.2422], ["N", 0.6667, 0.6667, 0.2422], ["N", 0.8333, 1.0, 0.2422], ["N", 0.6667, 0.1667, 0.2422], ["N", 0.8333, 0.5, 0.2422], ["N", 0.0, 0.8333, 0.2422], ["N", 1.0, 0.3333, 0.2422], ["H", 0.3333, 1.0, 0.2646], ["H", 0.1667, 0.1667, 0.2646], ["H", 0.3333, 0.5, 0.2646], ["H", 0.5, 0.8333, 0.2646], ["H", 0.6667, 0.6667, 0.2646], ["H", 0.6667, 0.1667, 0.2646], ["H", 0.8333, 0.5, 0.2646], ["H", 0.0, 0.8333, 0.2646], ["H", 1.0, 0.3333, 0.2646], ["O", 0.6994, 0.3658, 0.959], ["O", 0.8061, 0.9737, 0.8557], ["O", 0.4721, 0.2413, 0.779], ["Hf", 0.5663, 0.8855, 0.7435], ["Y", 0.8976, 0.0411, 0.6842], ["Y", 0.658, 0.6727, 0.6877], ["O", 0.1851, 0.9826, 0.7135], ["O", 0.2311, 0.8835, 0.9037], ["Y", 0.3248, 0.0714, 0.8781], ["Y", 0.4102, 0.5783, 0.8722], ["Y", 0.952, 0.4984, 0.7503], ["O", 0.3759, 0.364, 0.7334], ["O", 0.9659, 0.6869, 0.8544], ["O", 0.8463, 0.6706, 0.9584], ["O", 0.826, 0.6675, 0.6578], ["O", 0.299, 0.1336, 0.9605], ["O", 0.8745, 0.4086, 0.823], ["O", 0.2888, 0.6215, 0.6561], ["O", 0.3296, 0.8851, 0.8415], ["Y", 0.8222, 0.4966, 0.6837], ["Y", 0.2747, 0.0452, 0.8106], ["O", 0.2133, 0.5665, 0.8451], ["O", 0.99, 0.5198, 0.655], ["Hf", 0.8619, 0.6024, 0.8158], ["Y", 0.8345, 0.2246, 0.8659], ["Y", 0.0915, 0.445, 0.6826], ["O", 0.3398, 0.1826, 0.6548], ["O", 0.6668, 0.8404, 0.9564], ["O", 0.3771, 0.7736, 0.7634], ["O", 0.8241, 0.1801, 0.9563], ["O", 0.0088, 0.3493, 0.7723], ["Y", 0.8917, 0.5276, 0.9338], ["Y", 0.3346, 0.7231, 0.8094], ["Y", 0.6015, 0.392, 0.8704], ["Y", 0.1518, 0.1137, 0.7508], ["O", 0.0457, 0.1874, 0.7173], ["O", 0.1041, 0.621, 0.7928], ["O", 0.6755, 0.097, 0.8324], ["Y", 0.3384, 0.3327, 0.682], ["Y", 0.5442, 0.9273, 0.8636], ["Hf", 0.0698, 0.4313, 0.8118], ["O", 0.3744, 0.3788, 0.8516], ["O", 0.4137, 0.9051, 0.7134], ["O", 0.5132, 0.0086, 0.6559], ["O", 0.1999, 0.8519, 0.6566], ["O", 0.4803, 0.9844, 0.9571], ["O", 0.471, 0.1909, 0.84], ["Y", 0.7389, 0.9279, 0.8095], ["Y", 0.0835, 0.3851, 0.9299], ["O", 0.6786, 0.5202, 0.7178], ["O", 0.0151, 0.4873, 0.963], ["Y", 0.4117, 0.3844, 0.8057], ["O", 0.1754, 0.9332, 0.7716], ["O", 0.2632, 0.4168, 0.9021], ["O", 0.4027, 0.7548, 0.8942], ["O", 0.1744, 0.5565, 0.7247], ["Y", 0.8738, 0.1662, 0.7483], ["Y", 0.8315, 0.0236, 0.9275], ["O", 0.8673, 0.6182, 0.7728], ["Y", 0.6257, 0.1827, 0.9319], ["O", 0.852, 0.8419, 0.7093], ["O", 0.4997, 0.5044, 0.6584], ["O", 0.6673, 0.0385, 0.7736], ["Y", 0.3543, 0.3163, 0.9334], ["Y", 0.4515, 0.7991, 0.6757], ["Y", 0.6814, 0.6773, 0.9339], ["O", 0.1426, 0.0305, 0.8494], ["O", 0.6598, 0.4634, 0.8223], ["O", 0.6608, 0.8368, 0.6584], ["Y", 0.6871, 0.1713, 0.6839], ["Y", 0.652, 0.2436, 0.8038], ["O", 0.1961, 0.1294, 0.9048], ["O", 0.2234, 0.1993, 0.7952], ["O", 0.885, 0.8562, 0.9093], ["O", 0.8354, 0.7783, 0.8148], ["Y", 0.3109, 0.7944, 0.9345], ["O", 0.2003, 0.3451, 0.9613], ["O", 0.8477, 0.1717, 0.6564], ["O", 0.5225, 0.2116, 0.708], ["O", 0.8785, 0.3517, 0.708], ["O", 0.9814, 0.0206, 0.9609], ["O", 0.5925, 0.5666, 0.8919], ["O", 0.9745, 0.2115, 0.8992], ["O", 0.5269, 0.7665, 0.8336], ["Y", 0.8384, 0.7872, 0.7572], ["O", 0.7762, 0.3701, 0.8956], ["O", 0.0176, 0.2697, 0.8382], ["O", 0.0045, 0.6712, 0.716], ["O", 0.6801, 0.3294, 0.6559], ["Y", 0.3533, 0.0332, 0.6824], ["O", 0.6732, 0.0648, 0.8991], ["Y", 0.2123, 0.808, 0.7399], ["Y", 0.1592, 0.7022, 0.8709], ["Y", 0.1506, 0.2366, 0.8685], ["O", 0.1682, 0.3251, 0.6579], ["O", 0.5094, 0.5066, 0.9585], ["Y", 0.1031, 0.9529, 0.9367], ["O", 0.1568, 0.8111, 0.9613], ["O", 0.5028, 0.7049, 0.7137], ["O", 0.484, 0.2383, 0.9054], ["O", 0.0098, 0.9858, 0.655], ["O", 0.7153, 0.0237, 0.7135], ["O", 0.9258, 0.0132, 0.7685], ["O", 0.3047, 0.5085, 0.7936], ["Hf", 0.565, 0.3379, 0.7402], ["Y", 0.3397, 0.5504, 0.7463], ["O", 0.6393, 0.7771, 0.7664], ["Y", 0.0215, 0.8285, 0.6826], ["Y", 0.9231, 0.8672, 0.8609], ["O", 0.102, 0.5872, 0.9114], ["O", 0.7293, 0.3293, 0.7583]]}, "definitions": "The barrier for holes is the channel's valence edge less the insulator's, and that for electrons is the insulator's conduction edge less the channel's. By our own rule, the glass's valence edge passes over one filled level for every 20 anions, which in oxides usually puts it 0.2 to 0.7 eV under the highest, and with nitrogen can put it further. Its conduction edge passes over up to as many empty levels that are spread over fewer than ten atoms.", "run_times": ["r²SCAN and HSE06 on the channel's crystal (4 atoms): 11 s on 16 vCPUs (Intel Xeon).", "melt, quench and vibrations of the glass with PET-MAD, 6 runs (102 atoms): 1,525 to 1,653 s each on 4 vCPUs (AMD EPYC).", "r²SCAN relaxation of the glass in the DFT code, 6 runs (102 atoms): 103 to 610 s each on 16 vCPUs (AMD EPYC, Intel Xeon).", "levels of the glass in the DFT code, once with HSE06 and twice with dielectric-dependent PBE0, 6 runs (102 atoms): 237 to 523 s each on 16 vCPUs (AMD EPYC).", "melt and quench of the insulator on the channel with PET-MAD, 10 runs (279 atoms): 675 to 1,800 s each on 16 vCPUs (AMD EPYC, Intel Xeon).", "r²SCAN relaxation of the stack in the DFT code, 10 runs (369 atoms): 361 to 795 s each on 16 vCPUs (AMD EPYC, Intel Xeon)."]}